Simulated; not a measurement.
{"formula": "Cr2F5", "space_group": "C2/c", "property": "lattice thermal conductivity", "of": {"temperature_K": 600}, "method": {"name": "the phonons' Boltzmann equation with three-phonon, four-phonon and isotope scattering but none by spins, and wave-like tunnelling between branches, on forces from r²SCAN+U", "program": "The DFT code, phono3py 4.13 and FourPhonon 1.3, with our own scripts for the force constants", "known_error": "In our tests near 300 K, some in PBEsol, crystals that were too anharmonic for this method or had imaginary modes came out at 0.3 to 4 times the measured value."}, "notes": ["The forces are those of the antiferromagnetic state that was calculated, at 0 K. Heat that the spins carry is left out, and so is their scattering of phonons. That scattering would lower the lattice's part, above all where the spins are disordered. In our test at 300 K, MnF₂, MnO and MnTe, and NiO and Fe₂O₃ with a U, came out at 0.7 to 1.4 times their measured conductivities, but Cr₂O₃ at 3.4 times.", "An element's sites are numbered in the order in which the structure lists them.", "Wavevectors q are in the reciprocal axes of the conventional cell.", "The remaining notes are on the crystal's structure and ground state.", "In our tests on five chlorides and bromides, the gap in r²SCAN with a U was up to 1.5 eV too narrow. We have tested no fluoride, whose gap may be several eV too narrow.", "r²SCAN+U can choose the wrong magnetic order, or give one to a crystal that really has none."], "caution": "Some of these results are doubtful; see the notes after them.", "structure": {"cell": {"a": 7.809, "b": 7.456, "c": 7.131, "beta": 120.53}, "sites": [["Cr", "4c", 0.25, 0.25, 0], ["Cr", "4d", 0.25, 0.25, 0.5], ["F", "4e", 0, 0.1842, 0.25], ["F", "8f", 0.1326, 0.2232, 0.6787], ["F", "8f", 0.1811, 0.4957, 0.4603]], "relaxed_in": "r²SCAN+U (U = 1 eV on Cr)", "starting_structure": "a measured one from the Crystallography Open Database"}, "values": {"conductivity_W_per_m_K": null}, "ground_state": {"method": "r²SCAN+U", "program": "dft", "energy_above_hull_meV_per_atom": 10, "magnetic_order": "antiferromagnetic"}, "notes_on_the_results": {"notes": ["The conductivity isn't settled, since at 600 K the calculated widths of its phonons are on average 8.1% of their frequencies, and we trust this perturbation theory only up to 8%. The fitted force constants give no imaginary phonon.", "The solution itself came to 2.16 W/(m K), as a mean over directions. That and the figures below may be far off, and count as no values. In our tests, crystals that were too anharmonic mostly came out at 0.4 to 0.9 times their measured conductivities, but CuI at 4 times. The force constants were fitted to the forces in 50 randomly displaced supercells, with Born charges found by perturbation theory with PBEsol+U, on the crystal as relaxed in that, with a U of 2.8 eV on Cr.", "By direction, the solution came to 1.25 W/(m K) along a, 2.60 along b and 2.41 along c, and its principal values are 1.23, 2.60 and 2.65. The lowest lies 6° from a.", "The heat capacity is 3.07 MJ/(m³ K). In displacements as large as classical thermal motion's, the cubic forces are 27% of the harmonic ones. The strongest bonds set that figure, which says little of a loosely held atom. Over all the modes, most of which carry little heat, the phonons' widths are on average 8.1% of their frequencies. Four-phonon collisions make 29% of the scattering of those that carry the heat.", "Half of the heat is carried by phonons below 103 cm⁻¹, and nine tenths below 408, in a spectrum that reaches 712. Half is carried by free paths of over 1.1 nm, in modes that hold 6.7% of the heat capacity. Half is carried by phonons that are faster than 2.8 km/s, and half by those that live longer than 0.54 ps. These medians follow whichever modes still carry the heat, so more scattering can raise them. Those figures are of the mean over directions. In the worst one, half of the heat is carried by modes that hold 2.1% of the heat capacity, and the carriers' velocities have a median component that way of 1.7 km/s, and their lifetimes a median of 0.69 ps. In the best, those are 2.8%, 2.4 km/s and 0.66 ps.", "By frequency, in steps of 100 cm⁻¹ from zero, the shares of the heat are 49, 14, 9, 16, 6 and 3%, with 3% above 600. By branch, counted from the lowest at each wavevector, the first 6 carry 17, 17, 7, 4, 5 and 1%, and the other 36 together 48%.", "These are the 8 modes with the largest shares of the heat on this mesh of 490 wavevectors, each with its number of equivalent wavevectors, its frequency, speed and lifetime, and their joint share: branch 2 at q = (0, 1/7, 1/7), ×4, 44 cm⁻¹, 5.1 km/s, 2.9 ps, 1.6%; branch 2 at q = (1/5, 1/7, −1/7), ×4, 41 cm⁻¹, 4.3 km/s, 3.3 ps, 1.4%; branch 2 at q = (0, 0, 1/7), ×2, 27 cm⁻¹, 3.4 km/s, 9.9 ps, 1.4%; branch 3 at q = (1/5, 0, −1/7), ×2, 45 cm⁻¹, 5.4 km/s, 3.3 ps, 1.4%; branch 2 at q = (1/5, 1/7, 0), ×4, 43 cm⁻¹, 5.0 km/s, 2.3 ps, 1.3%; branch 1 at q = (0, 1/7, 0), ×2, 12 cm⁻¹, 1.9 km/s, 28 ps, 1.0%; branch 2 at q = (1/5, 0, −1/7), ×2, 29 cm⁻¹, 3.5 km/s, 5.6 ps, 1.0%; branch 3 at q = (1/5, 1/7, −1/7), ×4, 48 cm⁻¹, 4.7 km/s, 1.9 ps, 0.9%. The modes nearest Γ also stand for the longer waves that the mesh misses, so their shares, and those of the lowest frequencies, depend on the mesh. The four-phonon rates are sampled at random, so the lifetime and share of a mode that is scattered mostly that way can be far off.", "It would be 39% higher without four-phonon scattering, the same with one isotope of each element, and 2% lower by relaxation times, which treat every collision as resisting the flow. Tunnelling between modes gives 36% of it, or 0.77 W/(m K), which is left out of the shares of the heat above. Our own correction for the longest sound waves, which phono3py's mesh samples poorly, gives 5% of the conductivity. In grains of 100 nm, whose walls scatter every phonon, it is 2.09 W/(m K), or 97% as much. Of the heat in those grains, tunnelling aside, half is carried below 116 cm⁻¹ and nine tenths below 411, and the lowest three branches carry 39%. With the bulk crystal's tunnelling, the conductivity within such a grain is 1.20 W/(m K) along a, 2.53 along b and 2.33 along c. Tunnelling isn't calculated again for the mean values without four-phonon scattering, with one isotope of each element and in grains, but is held at 0.77 W/(m K).", "By the fitted force constants, the lowest optical mode at Γ is 45 cm⁻¹, with 100% of its kinetic energy on F (55% on F3 and 45% on F2); and the lowest mode of the waves that double the cell, at q = (1/2, 1/2, 1/2), is 52 cm⁻¹, with 84% of its kinetic energy on F (41% on F1 and 32% on F2) and 16% on Cr (16% on Cr1).", "At 600 K its phonons are strongly damped. Heat then also shifts their frequencies, which is left out, and can change the value by a third or more.", "A separate calculation of its harmonic spectrum, by frozen waves, found no imaginary mode at its own wavevectors.", "The remaining notes are on the crystal's structure and ground state.", "The lowest calculated mixture of competing phases rests on the fitted energy of Cr, with which that metal's compounds are usually off by 0.1 eV for each of its atoms, and seldom by over 0.3. Alloys and other metal-rich compounds of Cr are left out in r²SCAN+U, and one of them might lower the mixture.", "In rougher runs, whose k-points may differ, another magnetic order has nearly the lowest one's energy, and a gap in r²SCAN+U that is about 0.4 eV wider."]}, "run_times": {"this_property": ["Drawing of randomly displaced supercells: 3 s on 4 vCPUs (Intel Xeon).", "r²SCAN+U single point, 54 runs (spin-polarised): from 46 s (84 atoms, 2×2×2 k-mesh) to 7.1 min (140 atoms, 18 k-points) on 16 vCPUs, summing to 99 min.", "PBEsol+U single point, 2 runs (28 atoms, 36 k-points, spin-polarised): 10 to 30 s each on 4 vCPUs (AMD EPYC).", "PBEsol+U single point (28 atoms, 120 k-points, spin-polarised): 18 s on 16 vCPUs (AMD EPYC).", "PBEsol+U search for the lowest filling of the orbitals (28 atoms, 8 k-points, spin-polarised, light settings): 62 s on 4 vCPUs (AMD EPYC).", "PBEsol+U relaxation (28 atoms, 36 k-points, spin-polarised, 7 steps): 17 s on 16 vCPUs (AMD EPYC).", "PBEsol+U single point with band energies, 3 runs (28 atoms, 120 k-points, spin-polarised): from 27 s (bands at 50 k-points) to 34 s (bands at 77 k-points) on 16 vCPUs (AMD EPYC), summing to 88 s.", "PBEsol+U DFPT permittivity and Born charges with their ground state (28 atoms, 72 k-points, 192-point k-mesh for the field's response in a reduced basis, spin-polarised): 9.7 min on 16 vCPUs (AMD EPYC).", "phono3py and FourPhonon, phonon Boltzmann transport with three-phonon scattering and randomly sampled four-phonon processes, after a fit of force constants to given forces (14 atoms, 490 three-phonon q-points): 5.2 min on 16 vCPUs (Intel Xeon).", "Together these used 31 vCPU-hours."]}}